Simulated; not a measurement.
{"formula": "Ca3MgIn12", "space_group": "P4/mmm", "property": "optical response and colour of a metal", "method": {"name": "r²SCAN", "program": "dft", "known_error": "In our tests on 21 metals, its reflectance near 633 nm missed the measured one by 4 percentage points in the median, but by 19 to 28 in copper, TiN and AuAl₂, and in an earlier test by 38 in VN."}, "notes": ["The spectrum is that of independent particles, without local fields or spin–orbit coupling. The free electrons' damping isn't calculated, but taken as 0.1 eV. The transitions between bands are smeared by 0.1 eV, and their lifetimes, which would smooth peaks and dips, are left out.", "A reflectance is a flat surface's at normal incidence, and the colour is that of its mirror reflection in daylight. They and ε are means over polarisations. The film is free-standing and has that mean ε, and the sunlight is AM1.5G. The sphere is far smaller than the wavelength, and a value for a range is a mean over photon energy.", "The lowest plasmon is taken as the first energy at which ε₁ rises through zero with an ε₂ under 2, or under 5 if that zero is sharp. The strongest peak of energy loss can lie far higher. Over 8 eV ε₁ often grazes zero, so the plasmon can be many eV wide, and another zero could have counted. Its energy hasn't been tested against measurement."], "structure": {"cell": {"a": 4.663, "c": 18.652}, "sites": [["Ca", "1a", 0, 0, 0], ["Ca", "2g", 0, 0, 0.2548], ["Mg", "1b", 0, 0, 0.5], ["In", "1c", 0.5, 0.5, 0], ["In", "1d", 0.5, 0.5, 0.5], ["In", "2h", 0.5, 0.5, 0.2482], ["In", "4i", 0, 0.5, 0.1268], ["In", "4i", 0, 0.5, 0.382]], "relaxed_in": "r²SCAN", "starting_structure": "a calculated one from the Alexandria database"}, "values": {"unscreened_plasma_energy_of_free_electrons_eV": 6.52, "least_unscreened_plasma_energy_over_polarisations_eV": 5.46, "polarisation_of_plasmon_and_onset": "across c", "lowest_plasmon_eV": 11.47, "interband_onset_eV": null, "reflectance_percent": {"450 nm": 83, "550 nm": 85, "633 nm": 85, "650 nm": 85}, "permittivity_at_633_nm": {"ε1": -30, "ε2": 16}, "interband_ε2": {"0.5 eV": 128, "0.75 eV": 74, "1 eV": 67, "1.25 eV": 47, "1.5 eV": 32, "2 eV": 15, "3 eV": 5.3, "5 eV": 3.4}, "plasmonic_quality_−ε1/ε2_at_633_nm": 1.9, "colour_CIELAB": {"L*": 94, "a*": 0, "b*": 1, "C*": 1}, "sunlight_absorbed_by_an_opaque_piece_percent": 16, "daylight_through_a_10_nm_film_percent": 20, "width_of_hyperbolic_range_eV": 0.0, "absorption_of_a_small_sphere_in_water_um2_per_um3": {"400 to 700 nm": 8.4, "700 to 1350 nm": 1.6}, "mean_interband_ε2_from_800_to_2500_nm": 65}, "ground_state": {"method": "r²SCAN", "program": "dft", "energy_above_hull_meV_per_atom": 27, "magnetic_order": "none"}, "notes_on_the_results": {"notes": ["The free electrons' plasma energy is 6.52 eV (7.0 across c and 5.5 along c). The plasmon is given for light polarised across c, where the crystal conducts best. With the transitions between bands, the lowest plasmon lies at 11.47 eV, where that polarisation's ε₁ rises through zero and ε₂, with the free electrons' part, is 0.12.", "For light polarised across c, the ε₂ of the transitions between bands is already over 1 at 0.3 eV, the lowest energy that is looked at, so no onset is given. A clear window, in which it stays under 1 just above the plasmon, is looked for only where the plasmon lies under 5 eV.", "The absorption of a small sphere of it in water has no strong, clear peak between 0.5 and 5 eV, but rises to 146 μm² per μm³ by 5 eV. The sphere's plasmon needs ε₁ near −3.5 and a small ε₂."]}, "run_times": {"this_property": ["r²SCAN single point with independent-particle optics (16 atoms, 196 k-points, 98-point k-mesh for the optics, 228 bands, k·p interpolation between the k-points): 2.8 min on 4 vCPUs (AMD EPYC)."]}}